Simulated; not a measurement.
{"formula": "Mn2ScInO6", "space_group": "R3", "property": "lattice thermal conductivity", "of": {"temperature_K": 600}, "method": {"name": "the phonons' Boltzmann equation with three-phonon, four-phonon and isotope scattering but none by spins, and wave-like tunnelling between branches, on forces from r²SCAN+U", "program": "The DFT code, phono3py 4.13 and FourPhonon 1.3, with our own scripts for the force constants", "known_error": "In our test of r²SCAN near 300 K on 44 crystals that are bonded in three dimensions, it lay typically 13% above single crystals' measured values and 50% above polycrystals', and one in ten was off by a factor of 2. None of those was a metal or a magnet, or held hydrogen."}, "notes": ["The crystal is taken as perfectly ordered, and any mixing of its elements on one kind of site, as in a solid solution, would usually lower the conductivity, and greatly if their masses differ widely.", "The conductivity is a mean over directions, for the perfect lattice as it is at 0 K, whether or not that survives to this temperature.", "The force constants were fitted to the forces in 142 randomly displaced supercells, with Born charges found by perturbation theory with PBEsol+U, on the crystal as relaxed in that, with a U of 3.9 eV on Mn.", "The forces are those of the ferromagnetic state that was calculated, at 0 K. Heat that the spins carry is left out, and so is their scattering of phonons. That scattering would lower the lattice's part, above all where the spins are disordered. In our test at 300 K, MnF₂, MnO and MnTe, and NiO and Fe₂O₃ with a U, came out at 0.7 to 1.4 times their measured conductivities, but Cr₂O₃ at 3.4 times.", "The strongest bonds set the cubic forces' share, which says little of a loosely held atom.", "The carriers' medians are weighted by the heat that each mode carries, and that of the free path needn't be the product of the other two. These medians follow whichever modes still carry the heat, so more scattering can raise them.", "Branches are counted from the lowest at each wavevector.", "The phonons' mesh has 1,089 wavevectors, and a listed mode's share of the heat is that of all its equivalent wavevectors together. The modes nearest Γ also stand for the longer waves that the mesh misses, so their shares, and those of the lowest frequencies, depend on the mesh.", "Tunnelling between branches is in the conductivity, and is left out of the shares of the heat and of the medians.", "An element's sites are numbered in the order in which the structure lists them.", "The heat capacity and the diffusivity too are the vibrations' alone.", "Wavevectors q are in the reciprocal axes of the conventional cell.", "The remaining notes are on the crystal's structure and ground state.", "In our tests on oxides, the gap in r²SCAN with a U missed measured ones by 0.5 eV on average, and was about as often too wide as too narrow.", "r²SCAN+U can choose the wrong magnetic order, or give one to a crystal that really has none."], "values": {"conductivity_W_per_m_K": 4.0, "conductivity_by_axis_W_per_m_K": {"a": 4.0, "b": 4.0, "c": 4.0}, "isotopically_pure_conductivity_W_per_m_K": 4.0, "conductivity_in_100_nm_grains_W_per_m_K": 3.0, "conductivity_by_axis_within_one_100_nm_grain_W_per_m_K": {"a": 3.0, "b": 3.0, "c": 3.0}, "frequency_below_which_heat_is_carried_in_100_nm_grains_cm-1": {"50%": 83, "90%": 210}, "percent_of_heat_by_the_lowest_three_branches_in_100_nm_grains": 80, "lattice_thermal_diffusivity_mm2_per_s": 1.1, "isochoric_heat_capacity_MJ_per_m3_K": 3.47, "heat_carriers": {"median_free_path_nm": 25, "median_speed_km_per_s": 3.5, "median_lifetime_ps": 5.4, "percent_of_heat_capacity_that_carries_half_the_heat": 0.48}, "frequency_below_which_heat_is_carried_cm-1": {"50%": 70, "90%": 184}, "percent_of_heat_by_frequency_cm-1": {"0 to 25": 6, "25 to 50": 25, "50 to 75": 25, "75 to 100": 18, "100 to 125": 11, "125 to 150": 2, "150 to 175": 2, "175 to 200": 3, "200 to 225": 2, "225 to 250": 1, "over 250": 5}, "percent_of_heat_by_branch": {"1": 24, "2": 33, "3": 29, "4": 1, "5": 2, "6": 3, "7 to 30": 8}, "modes_that_carry_the_most_heat": [{"branch": 3, "at": "q = (1/11, 0, 0)", "equivalent_wavevectors": 6, "frequency_cm-1": 49, "speed_km_per_s": 7.2, "lifetime_ps": 19, "percent_of_heat": 9.3}, {"branch": 3, "at": "q = (0, 0, 1/3)", "equivalent_wavevectors": 2, "frequency_cm-1": 51, "speed_km_per_s": 6.3, "lifetime_ps": 27, "percent_of_heat": 4.7}, {"branch": 2, "at": "q = (1/11, 0, 0)", "equivalent_wavevectors": 6, "frequency_cm-1": 25, "speed_km_per_s": 3.7, "lifetime_ps": 27, "percent_of_heat": 3.6}, {"branch": 2, "at": "q = (1/11, 0, 1/3)", "equivalent_wavevectors": 6, "frequency_cm-1": 39, "speed_km_per_s": 3.6, "lifetime_ps": 25, "percent_of_heat": 3.2}, {"branch": 1, "at": "q = (0, 1/11, 1/3)", "equivalent_wavevectors": 6, "frequency_cm-1": 38, "speed_km_per_s": 3.7, "lifetime_ps": 24, "percent_of_heat": 3.1}, {"branch": 1, "at": "q = (1/11, 0, 0)", "equivalent_wavevectors": 6, "frequency_cm-1": 24, "speed_km_per_s": 3.6, "lifetime_ps": 22, "percent_of_heat": 2.8}, {"branch": 3, "at": "q = (1/11, 0, 1/3)", "equivalent_wavevectors": 6, "frequency_cm-1": 70, "speed_km_per_s": 6.5, "lifetime_ps": 6.8, "percent_of_heat": 2.8}, {"branch": 2, "at": "q = (0, 1/11, 1/3)", "equivalent_wavevectors": 6, "frequency_cm-1": 40, "speed_km_per_s": 3.7, "lifetime_ps": 17, "percent_of_heat": 2.3}], "heat_capacity_weighted_anharmonic_linewidth_percent_of_frequency": 3.6, "cubic_forces_at_classical_thermal_displacements_percent_of_harmonic": 22, "four_phonon_percent_of_heat_carrying_phonons_scattering": 7, "tunnelling_percent_of_conductivity": 13}, "structure": {"cell": {"a": 5.246, "c": 14.067}, "sites": [["Mn", "3a", 0, 0, 0], ["Mn", "3a", 0, 0, 0.4871], ["Sc", "3a", 0, 0, 0.6983], ["In", "3a", 0, 0, 0.2081], ["O", "9b", 0.0086, 0.2935, 0.0876], ["O", "9b", 0.0046, 0.6251, 0.2627]], "relaxed_in": "r²SCAN+U (U = 1.7 eV on Mn)", "starting_structure": "a calculated one from the Alexandria database"}, "ground_state": {"method": "r²SCAN+U", "program": "dft", "energy_above_hull_meV_per_atom": 59, "magnetic_order": "ferromagnetic"}, "notes_on_the_results": {"notes": ["The conductivity would be 6% higher without four-phonon scattering, and unchanged in the relaxation-time approximation.", "Our own correction for the longest sound waves, which phono3py's mesh samples poorly, gives 13% of the conductivity.", "The grains' walls are taken to scatter every phonon. The conductivity in grains includes 0.51 W/(m K) of tunnelling, which was calculated again with the walls' scattering added to the modes' widths. The values by axis within one grain include tunnelling.", "Tunnelling isn't calculated again for the mean values without four-phonon scattering and with one isotope of each element, but is held at 0.51 W/(m K).", "By the fitted force constants, the lowest optical mode at Γ is 149 cm⁻¹, moving the atoms mostly along c, with 50% of its kinetic energy on Mn (49% on Mn2), 34% on In and 11% on Sc; and the lowest mode of the waves that double the cell, at q = (1/2, 0, 1/2), is 105 cm⁻¹, with 60% of its kinetic energy on In, 20% on Mn (13% on Mn1) and 19% on O (11% on O1). A mode can be low because its atoms are heavy, so these shares needn't show which atom is held most loosely.", "A separate calculation of its harmonic spectrum, by frozen waves, found no imaginary mode at its own wavevectors."]}, "run_times": {"this_property": ["Drawing of randomly displaced supercells: 1 s on 4 vCPUs (Intel Xeon).", "r²SCAN+U single point, 146 runs (spin-polarised): from 10 s (30 atoms, 24 k-points) to 55 s (50 atoms, 40 k-points) on 16 vCPUs, summing to 44 min.", "PBEsol+U single point, 3 runs (10 atoms, spin-polarised): from 9 s (98 k-points) to 69 s (7×7×7 k-mesh) on 4 vCPUs, summing to 1.8 min.", "PBEsol+U relaxation (10 atoms, 196 k-points, spin-polarised, 5 steps): 13 s on 16 vCPUs (AMD EPYC).", "PBEsol+U single point with band energies (10 atoms, 7×7×7 k-mesh, bands at 175 k-points, spin-polarised): 21 s on 16 vCPUs (AMD EPYC).", "PBEsol+U single point with band energies, 2 runs (10 atoms, 7×7×7 k-mesh, spin-polarised): 23 s (bands at 22 k-points) and 23 s (bands at 15 k-points) on 4 vCPUs (AMD EPYC).", "PBEsol+U DFPT permittivity and Born charges with their ground state (10 atoms, 6×6×6 k-mesh, further k-points of its own for the field's response, spin-polarised): 36 s on 16 vCPUs (AMD EPYC).", "phono3py and FourPhonon, phonon Boltzmann transport with three-phonon scattering and randomly sampled four-phonon processes, after a fit of force constants to given forces (10 atoms, 1,089 three-phonon q-points): 4.5 min on 16 vCPUs (AMD EPYC).", "Together these used 13 vCPU-hours."]}}